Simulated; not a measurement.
{"material": "amorphous Hf₅₆Ta₂₀Si₁₄La₁₀ oxide", "family": "amorphous high-κ oxides", "design": {"base": "Hf", "second": "La", "second_percent": 10, "third": "Si", "third_percent": 14, "fourth": "Ta", "fourth_percent": 20, "nitrogen": 0}, "nominal_atomic_percent": {"Hf": 18.36, "La": 3.28, "O": 67.21, "Si": 4.59, "Ta": 6.56}, "method": "One cell of this glass, which learned potentials quenched from the melt and DFT then relaxed. One cell's values scatter about the glass's. Springs kept the hot anions from pairing. So fast a quench leaves more disorder than a real glass has, and the composition may really crystallise or unmix. VASP then calculated the cells in r²SCAN+rVV10 at one k-point, without spin. A cell counts as relaxed if no force is over 0.15 eV/Å. A learned potential proposes how the ions follow a strain or a field, and directions in which it slides are pinned. That can leave one cell's modulus a fifth too high. The moduli are Voigt's averages, an upper bound. Neighbours are counted within 1.32 times the cation's usual distance to its three nearest anions, and their means are over the cations. The mean bond length averages each kind of bond's median. The formation energy is from the elements' crystals and molecules, whose runs had their own cutoff and k-meshes, with no correction. The electrons' responses are plain r²SCAN's. The spectrum is of independent electrons on a finer mesh, with the empty bands raised by HSE06's shift. Tauc's line is fitted where α is 30,000 to 200,000 per cm, and no gap is given where it ends well below the cells' lowest transitions. The index is at 633 nm, from ε∞ in a finite field, with that spectrum's dispersion.", "check_against_measurements": {"summary": "Against measurements on dense films and bulk glasses of oxides and oxynitrides, this method's mean error, and its root-mean-square error in a change, were: density 1% low and 5% (45 cases); Young's modulus 18% low and 21% (29 cases); index 1% high and 3% (34 cases); dielectric constant κ 3% low and 37% (76 cases); Tauc gap 13% low and 23% (31 cases, and 1 with no value). Over amorphous materials of all sorts, they were 1% high and 2% for 50 bond lengths, and 1% high and 13% for 53 coordination numbers. No formation energy or thermal conductivity was compared.", "properties": {"density": {"bar": "met", "least_change_taken_as_resolved": "12%"}, "Young's modulus": {"bar": "missed, with an error in a change of 21% (23% among films), against a bar of 11% and 64% for predicting no change", "least_change_taken_as_resolved": "26%"}, "refractive index": {"bar": "missed, with an error in a change of 4.1% among films, against a bar of 3.5% and 19% for predicting no change", "least_change_taken_as_resolved": "7%"}, "dielectric constant κ": {"bar": "missed, with an error in a change of 37% (45% among films), against a bar of 15% and 90% for predicting no change", "least_change_taken_as_resolved": "57%"}, "Tauc gap": {"bar": "missed, with an error in a change of 23%, against a bar of 9% and 39% for predicting no change", "least_change_taken_as_resolved": "26%"}, "mean bond length": {"bar": "missed, with an error in a change of 2.7% among films, against a bar of 2% and 22% for predicting no change", "least_change_taken_as_resolved": "4%"}, "mean coordination number": {"bar": "missed, with an error in a change of 13% (15% among films), against a bar of 10% and 69% for predicting no change", "least_change_taken_as_resolved": "17%"}}}, "atoms_in_the_cell": {"Hf": 19, "La": 3, "O": 70, "Si": 5, "Ta": 7}, "density_g_per_cm3": 7.955, "youngs_modulus_gpa": 131.301, "mean_coordination": 6.0, "mean_bond_length_angstrom": 2.096, "formation_energy_ev_per_atom": -3.469, "bulk_modulus_gpa": 103.498, "shear_modulus_gpa": 50.949, "failures": [], "structure_from_the_learned_potential": {"cubic_cell_side_angstrom": 10.994, "positions_angstrom": {"Hf": [[2.837, 2.4, 5.175], [1.845, 5.385, 2.991], [2.768, 3.801, 0.36], [8.098, 0.003, 0.395], [6.83, 6.93, 7.545], [1.737, 2.904, 8.299], [5.102, 3.669, 6.653], [3.858, 7.564, 8.888], [7.374, 0.774, 7.621], [6.791, 0.092, 3.634], [9.053, 8.567, 9.68], [5.212, 1.709, 10.027], [9.697, 1.666, 2.798], [10.634, 3.151, 0.174], [8.275, 9.229, 5.824], [0.099, 3.986, 5.421], [2.087, 6.957, 5.788], [10.422, 0.437, 8.305], [0.711, 10.165, 4.739]], "La": [[4.271, 10.305, 6.487], [5.674, 6.477, 4.166], [9.301, 8.315, 2.589]], "O": [[8.201, 2.403, 8.486], [0.637, 7.665, 7.317], [2.729, 10.832, 1.978], [0.839, 9.213, 2.934], [7.516, 4.191, 4.588], [4.582, 2.775, 0.819], [4.051, 0.163, 10.62], [8.747, 10.887, 9.324], [10.698, 2.481, 9.023], [4.791, 10.639, 3.921], [9.889, 3.629, 3.837], [4.586, 8.269, 10.533], [9.956, 1.316, 0.677], [9.016, 6.252, 3.662], [6.549, 7.568, 1.992], [7.234, 7.47, 5.66], [5.151, 8.264, 7.452], [4.271, 1.628, 6.328], [9.334, 3.156, 6.278], [0.083, 0.836, 3.823], [2.074, 7.144, 9.95], [5.624, 0.485, 8.44], [9.168, 3.431, 1.588], [7.132, 9.279, 10.648], [1.35, 4.409, 9.727], [10.896, 9.524, 8.943], [3.595, 1.955, 3.196], [2.655, 9.19, 8.193], [2.68, 6.3, 7.604], [3.968, 8.538, 2.065], [1.554, 6.996, 1.808], [3.988, 5.095, 10.47], [10.414, 6.951, 9.558], [6.279, 1.97, 2.876], [5.433, 6.166, 8.848], [1.048, 2.338, 6.378], [8.549, 0.091, 2.404], [6.237, 10.501, 1.684], [6.407, 4.745, 2.514], [3.473, 4.588, 2.163], [3.238, 6.34, 4.267], [2.274, 8.843, 5.371], [5.446, 3.512, 8.791], [0.672, 5.896, 4.829], [1.615, 9.687, 0.058], [6.733, 10.673, 5.922], [9.292, 4.499, 10.096], [8.618, 5.938, 1.191], [0.061, 4.689, 7.483], [6.719, 4.735, 10.694], [9.152, 0.088, 6.795], [2.52, 0.357, 4.683], [0.723, 10.422, 6.834], [4.596, 3.726, 4.595], [9.505, 9.255, 0.506], [7.866, 6.856, 9.767], [3.061, 3.741, 6.946], [3.176, 2.474, 9.66], [6.823, 2.433, 6.363], [8.28, 1.564, 4.389], [5.637, 5.538, 6.356], [8.154, 8.556, 7.786], [1.485, 0.751, 8.989], [8.074, 5.214, 7.69], [7.579, 9.271, 3.903], [1.614, 3.656, 4.14], [1.507, 2.026, 0.535], [0.929, 4.313, 1.357], [10.039, 9.054, 4.916], [6.949, 1.49, 10.831]], "Si": [[8.117, 5.57, 10.705], [5.398, 4.85, 9.764], [1.073, 9.163, 7.83], [8.012, 2.865, 5.324], [3.466, 0.345, 3.302]], "Ta": [[8.43, 4.749, 2.86], [9.236, 3.9, 8.173], [5.078, 3.312, 2.658], [2.156, 8.769, 1.656], [0.954, 6.228, 8.863], [2.25, 0.451, 10.725], [5.718, 8.809, 0.959]]}}, "structure_relaxed_by_dft": {"cubic_cell_side_angstrom": 10.976, "positions_angstrom": {"Hf": [[2.817, 2.376, 5.155], [1.853, 5.37, 3.013], [2.766, 3.801, 0.37], [8.09, 0.024, 0.39], [6.806, 6.924, 7.517], [1.73, 2.908, 8.276], [5.084, 3.663, 6.639], [3.834, 7.537, 8.899], [7.368, 0.735, 7.636], [6.79, 0.099, 3.643], [9.023, 8.576, 9.635], [5.194, 1.721, 9.998], [9.7, 1.663, 2.791], [10.631, 3.162, 0.167], [8.276, 9.21, 5.793], [0.093, 3.974, 5.422], [2.107, 6.919, 5.808], [10.426, 0.453, 8.246], [0.735, 10.116, 4.713]], "La": [[4.261, 10.287, 6.486], [5.675, 6.499, 4.12], [9.32, 8.282, 2.572]], "O": [[8.141, 2.414, 8.464], [0.637, 7.637, 7.314], [2.761, 10.784, 1.943], [0.903, 9.184, 2.905], [7.498, 4.174, 4.579], [4.584, 2.784, 0.808], [4.053, 0.167, 10.609], [8.735, 10.893, 9.281], [10.66, 2.479, 8.998], [4.796, 10.619, 3.922], [9.882, 3.613, 3.828], [4.466, 8.295, 10.574], [9.949, 1.313, 0.669], [9.011, 6.239, 3.677], [6.584, 7.577, 1.955], [7.221, 7.456, 5.631], [5.11, 8.242, 7.443], [4.227, 1.631, 6.353], [9.311, 3.156, 6.268], [0.093, 0.814, 3.821], [2.048, 7.13, 9.984], [5.593, 0.492, 8.414], [9.169, 3.431, 1.581], [7.081, 9.298, 10.578], [1.318, 4.385, 9.749], [10.863, 9.521, 8.912], [3.587, 1.944, 3.173], [2.646, 9.165, 8.204], [2.662, 6.265, 7.649], [3.992, 8.488, 2.141], [1.546, 6.966, 1.821], [3.968, 5.115, 10.455], [10.376, 6.96, 9.535], [6.284, 1.963, 2.871], [5.444, 6.196, 8.869], [1.027, 2.314, 6.37], [8.526, 0.109, 2.393], [6.227, 10.488, 1.686], [6.399, 4.751, 2.505], [3.481, 4.583, 2.17], [3.256, 6.308, 4.291], [2.294, 8.803, 5.377], [5.422, 3.538, 8.772], [0.689, 5.88, 4.838], [1.596, 9.677, 0.039], [6.724, 10.651, 5.907], [9.279, 4.502, 10.082], [8.631, 5.933, 1.201], [0.078, 4.659, 7.486], [6.709, 4.74, 10.692], [9.144, 0.086, 6.749], [2.522, 0.337, 4.656], [0.74, 10.392, 6.806], [4.587, 3.694, 4.589], [9.442, 9.258, 0.486], [7.859, 6.865, 9.767], [3.037, 3.749, 6.913], [3.172, 2.487, 9.641], [6.789, 2.411, 6.355], [8.28, 1.556, 4.386], [5.606, 5.541, 6.352], [8.106, 8.575, 7.761], [1.483, 0.769, 8.951], [8.051, 5.222, 7.693], [7.598, 9.258, 3.881], [1.605, 3.638, 4.135], [1.502, 2.03, 0.529], [0.933, 4.311, 1.379], [10.049, 9.01, 4.895], [6.939, 1.505, 10.793]], "Si": [[8.112, 5.573, 10.697], [5.39, 4.863, 9.761], [1.069, 9.139, 7.82], [7.982, 2.846, 5.325], [3.474, 0.328, 3.278]], "Ta": [[8.42, 4.736, 2.859], [9.21, 3.888, 8.165], [5.074, 3.307, 2.66], [2.206, 8.719, 1.61], [0.939, 6.209, 8.878], [2.243, 0.449, 10.703], [5.717, 8.815, 0.939]]}}, "run_times": ["melt and quench on the learned potential PET-MAD-S 1.6 (with VASP's single points, to correct its pressure), 6 runs (100 to 104 atoms): 5,978 to 9,154 s each on 4 vCPUs (AMD EPYC, Intel Xeon).", "r²SCAN+rVV10 relaxation in VASP, 6 runs (100 to 104 atoms): 445 to 3,060 s each on 16 vCPUs (AMD EPYC, Intel Xeon).", "r²SCAN response to a field in VASP, 4 runs (100 to 101 atoms): 1,801 to 4,410 s each on 16 vCPUs (AMD EPYC, Intel Xeon).", "r²SCAN+rVV10 force constants in VASP, 4 runs (100 to 101 atoms): 1,037 to 1,229 s each on 16 vCPUs (AMD EPYC, Intel Xeon).", "r²SCAN+rVV10 elastic constants in VASP, 6 runs (100 to 104 atoms): 1,307 to 2,893 s each on 16 vCPUs (AMD EPYC).", "HSE06 levels in VASP, 4 runs (100 to 101 atoms): 357 to 463 s each on 16 vCPUs (AMD EPYC).", "r²SCAN optical spectrum in VASP, 4 runs (100 to 101 atoms): 870 to 1,118 s each on 16 vCPUs (AMD EPYC, Intel Xeon)."]}